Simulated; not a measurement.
{"formula": "Mg2InTaO6", "space_group": "R3", "property": "Seebeck coefficient against doping and temperature", "of": {"carriers": "electrons"}, "method": {"name": "Boltzmann equation at a constant relaxation time, on r²SCAN's bands with spin–orbit coupling", "program": "The DFT code and BoltzTraP2 26.3.1", "known_error": "In our only tests with gaps over 1 eV in r²SCAN, on three oxides and TiCoSb, whose gaps reach 2.2 eV, it fell short of all 14 measured coefficients, typically by a third."}, "notes": ["BoltzTraP2 interpolated the bands from 227 k-points that symmetry leaves distinct, and misses further points near the edges by about 1 meV.", "Each mass is that of one parabolic band with as many electrons and the same conductivity or Seebeck coefficient.", "The values without an axis are for grains of all orientations side by side.", "While one sign of carrier conducts, the coefficient depends on how the relaxation time changes with energy, and not on its length. The second set of values has scattering in proportion to the density of states, which in doped crystals missed measurements by more, nearly always falling short, and sometimes had the wrong sign.", "The highest power factor is sought among the dopings of 10¹⁷ to 10²¹ per cm³ that give the coefficient the carriers' own sign, and leave the Fermi level within 0.5 eV of the gap.", "Doping only moves the Fermi level in the static crystal's bands, which is crude at 10²¹ per cm³. Phonon drag and polarons are left out, and whether the crystal can be so doped or so heated isn't calculated.", "The remaining notes are on the crystal's structure and ground state.", "In a wide-gap oxide of Ti, V, Nb, Ta, Mo or W, the gap in r²SCAN is typically 0 to 15% below the measured edge of absorption, by our tests."], "values": {"net_doping_per_cm3": [1e+18, 1e+19, 1e+20, 1e+21], "seebeck_coefficient_microvolt_per_K": {"300 K": [-615, -417, -225, -77], "600 K": [-707, -508, -312, -134], "900 K": [-755, -556, -359, -169]}, "seebeck_coefficient_with_scattering_by_density_of_states_microvolt_per_K": {"300 K": [-559, -361, -172, -31], "600 K": [-644, -446, -250, -75], "900 K": [-694, -496, -299, -111]}, "seebeck_coefficient_by_axis_microvolt_per_K": {"a": {"300 K": [-615, -417, -226, -78], "600 K": [-708, -510, -314, -135], "900 K": [-756, -558, -360, -170]}, "c": {"300 K": [-614, -416, -224, -75], "600 K": [-704, -506, -310, -132], "900 K": [-752, -554, -356, -166]}}, "conductivity_over_relaxation_time_1e18_per_ohm_m_s": {"300 K": [0.021, 0.21, 2.1, 18], "600 K": [0.018, 0.18, 1.8, 16], "900 K": [0.015, 0.15, 1.4, 13]}, "conductivity_over_relaxation_time_by_axis_1e18_per_ohm_m_s": {"a": {"300 K": [0.021, 0.21, 2.1, 18], "600 K": [0.018, 0.18, 1.8, 16], "900 K": [0.015, 0.15, 1.5, 13]}, "c": {"300 K": [0.022, 0.22, 2.1, 18], "600 K": [0.018, 0.18, 1.8, 15], "900 K": [0.014, 0.14, 1.4, 12]}}, "fermi_level_above_the_conduction_band_bottom_eV": {"300 K": [-0.12, -0.06, 0.01, 0.12], "600 K": [-0.3, -0.18, -0.06, 0.1], "900 K": [-0.51, -0.33, -0.15, 0.05]}, "conductivity_mass_in_electron_masses": {"300 K": [1.3, 1.3, 1.3, 1.6], "600 K": [1.5, 1.5, 1.6, 1.8], "900 K": [1.9, 1.9, 1.9, 2.2]}, "seebeck_mass_in_electron_masses": {"300 K": [2.6, 2.6, 2.6, 2.7], "600 K": [2.6, 2.6, 2.6, 2.6], "900 K": [2.5, 2.5, 2.5, 2.4]}, "highest_power_factor_over_relaxation_time_1e10_W_per_m_K2_s": {"300 K": 13, "600 K": 29, "900 K": 37}, "doping_at_that_power_factor_per_cm3": {"300 K": 3e+20, "600 K": 7e+20, "900 K": 9e+20}, "seebeck_coefficient_at_that_power_factor_microvolt_per_K": {"300 K": -138, "600 K": -161, "900 K": -181}, "gap_of_these_bands_eV": 4.42}, "structure": {"cell": {"a": 5.241, "c": 14.131}, "sites": [["Mg", "3a", 0, 0, 0], ["Mg", "3a", 0, 0, 0.5003], ["In", "3a", 0, 0, 0.2135], ["Ta", "3a", 0, 0, 0.7071], ["O", "9b", 0.009, 0.7143, 0.6087], ["O", "9b", 0.0275, 0.3421, 0.7699]], "relaxed_in": "r²SCAN", "starting_structure": "a calculated one, made by putting other elements into a structure from the Materials Project or the Crystallography Open Database and relaxing it with the learned potential PET-OMat"}, "ground_state": {"method": "r²SCAN", "program": "dft", "energy_above_hull_meV_per_atom": 21, "magnetic_order": "none"}, "notes_on_the_results": {"notes": ["The bands have a gap of 4.42 eV, against a gap of 4.46 eV without spin–orbit coupling.", "Within 0.3 eV of their bottom, the conduction bands have minima at the zone-boundary point k = (0, 0.5, 1) (3 valleys) and at Γ (one valley, 0.28 eV higher). Here k is in the reciprocal axes of the conventional cell. Valleys with a barrier of under 15 meV between them count as one."]}, "run_times": {"this_property": ["r²SCAN+SOC single point with band energies, 3 runs (10 atoms, 98 k-points): from 7 s (bands at 7 k-points) to 33 s (bands at 200 k-points) on 16 vCPUs (Intel Xeon), summing to 52 s.", "BoltzTraP2, band interpolation and Boltzmann transport (10 atoms, 20 bands, 227 irreducible k-points): 19 s on 4 vCPUs (Intel Xeon).", "BoltzTraP2, band interpolation and search for valleys (10 atoms, 20 bands, 227 irreducible k-points): 4 s on 4 vCPUs (Intel Xeon).", "Together these used 15 vCPU-minutes."]}}